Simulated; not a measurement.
{"formula": "BaAg3In3", "space_group": "Pmmn", "property": "relaxed structure and formation energy", "method": {"name": "r²SCAN", "program": "dft", "known_error": "On alloys and other crystals with few anions or none in our tests, it missed measured formation enthalpies by 0.05 eV per atom and volumes by 1.5% on average. Its competing phases and elements may have used any of our builds. Put on one zero, their energies agreed within 0.13 meV per atom in nine of ten, but about one magnetic run in fifty ended in another state."}, "notes": ["A learned potential took the relaxation's first steps, and DFT finished it. No distortion of lower symmetry was looked for, except any that an order of spins or orbitals brings, so the crystal may be unstable against one.", "The hull is built from a list of measured and predicted phases of these elements, in the same method. Most of those were relaxed by a learned potential and then loosely by DFT, which in a few left the potential's cell as it was.", "In our tests the cohesive energies of 22 transition metals missed by 0.4 eV per atom on average, and a compound carries its elements' errors in proportion.", "The states at the Fermi level are averaged over about 0.1 eV.", "A label such as Ag1 counts that element's sites, in the structure's order.", "The formation energy is relative to bcc Ba, fcc Ag and tetragonal In.", "Our list of phases has no other structure of this formula, so none was compared."], "values": {"formation_energy_eV_per_atom": -0.31, "energy_above_hull_meV_per_atom": 26, "cohesive_energy_eV_per_atom": 2.86, "band_gap_eV": 0.0, "states_at_fermi_level_per_eV_per_atom": 0.36, "unenhanced_sommerfeld_coefficient_mJ_per_K2_per_mol_of_atoms": 0.84, "density_g_per_cm3": 7.75, "volume_Å3_per_atom": 24.66, "magnetic_order": "none", "dimensions_of_bonding": 3, "is_polar": false, "nearest_neighbours_Å": {"Ag–In": 2.82, "Ba–Ag": 3.45}, "neighbours": {"Ba": "8 Ag (2 at 3.45, 4 at 3.57 and 2 at 3.78 Å) and 10 In at 3.63 to 4.16 Å", "Ag1": "7 In (4 at 2.87, 2 at 2.88 and 1 at 2.93 Å) and 2 Ba at 3.78 Å", "Ag2": "4 In (1 at 2.82 and 3 at 2.95 Å), 3 Ag (2 at 2.87 and 1 at 3.39 Å) and 3 Ba (1 at 3.45 and 2 at 3.57 Å)", "In1": "7 Ag (1 at 2.93 and 6 at 2.95 Å), 4 In at 3.70 Å and 4 Ba (2 at 4.05 and 2 at 4.16 Å)", "In2": "4 Ag (1 at 2.82, 2 at 2.87 and 1 at 2.88 Å), 5 In (1 at 3.04, 2 at 3.31 and 2 at 3.70 Å) and 3 Ba (2 at 3.63 and 1 at 3.79 Å)"}, "lowest_mixture_of_other_formulas": [{"formula": "BaAgIn3", "space_group": "I4mm", "share_of_atoms": 0.714, "formation_energy_eV_per_atom": -0.47, "structure_is_from": "OQMD"}, {"formula": "Ag", "share_of_atoms": 0.286}], "energy_above_that_mixture_meV_per_atom": 26}, "structure": {"origin_choice": 2, "cell": {"a": 4.748, "b": 7.828, "c": 9.287}, "sites": [["Ba", "2a", 0.25, 0.25, 0.2412], ["Ag", "2b", 0.25, 0.75, 0.4426], ["Ag", "4e", 0.25, 0.0333, 0.9177], ["In", "2b", 0.25, 0.75, 0.1272], ["In", "4e", 0.25, 0.0558, 0.6148]], "relaxed_in": "r²SCAN", "before_relaxation": {"source": "a calculated one, made by putting other elements into a structure from the Materials Project or the Crystallography Open Database and relaxing it with the learned potential PET-OMat", "space_group": "Pmmn", "origin_choice": 2, "cell": {"a": 4.814, "b": 7.929, "c": 9.383}, "sites": [["Ba", "2a", 0.25, 0.25, 0.243], ["Ag", "2b", 0.25, 0.75, 0.4482], ["Ag", "4e", 0.25, 0.0322, 0.9184], ["In", "2b", 0.25, 0.75, 0.1316], ["In", "4e", 0.25, 0.0572, 0.6168]]}}, "notes_on_the_results": {"notes": ["No lower state came from starting with parallel spins."]}, "run_times": {"relaxation_and_ground_state": ["The learned potential PET-MAD, first guess at the structure, which DFT may not use (14 atoms): 12 s on 4 vCPUs (Intel Xeon).", "r²SCAN single point, 5 runs (14 atoms): from 15 s (45 k-points, spin-polarised) to 43 s (108 k-points, spin-polarised, light settings) on 4 vCPUs, summing to 2.2 min.", "r²SCAN relaxation (14 atoms, 108 k-points, 5 steps): 55 s on 4 vCPUs (Intel Xeon Platinum 8488C).", "r²SCAN single point with band energies (14 atoms, 144 k-points, bands at 142 k-points): 65 s on 16 vCPUs (Intel Xeon).", "Together these used 31 vCPU-minutes."]}}